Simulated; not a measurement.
{"fragment": "CH3N(CH3)CH2CHN(CH3)CH3", "formula": "C6H15N2", "face": "CoAl(110)", "about": "Part of a network of reactions for the thermal atomic layer deposition of CoAl on itself. The slab was cut from the crystal at rev-vdW-DF2's lattice (a = 2.839 Å), and is 6.2 Å thick, with its lowest 50% of atoms held and Al and Co outermost. It's the face that NiAl and RhAl have lowest in rev-vdW-DF2, and its surface energy is 5% above that of CoAl's own lowest, (210), at the middle of the film's range of chemical potentials. In rev-vdW-DF2's tests of this slab with Cl, CO and an adatom, a finer k-mesh than the energies' moved an energy of adsorption by up to 0.02 eV (0.8%), a wider cell (where the site was the same) by 0.006 eV (0.3%), and more held layers by 0.04 eV (1.9%), where the percentages are of those energies' mean size. The clean slab has no moment in rev-vdW-DF2, but r²SCAN+rVV10 has a magnetic state that is 41 meV an atom lower, which isn't used.", "method": "Plane-wave PAW DFT. rev-vdW-DF2 made the structures and vibrations, from starts that learned potentials proposed, and r²SCAN+rVV10, optB88-vdW and RPBE are single points on those structures. optB88-vdW is close kin to rev-vdW-DF2, so their agreement shows little, and RPBE has no dispersion, so it binds large fragments too weakly. A star marks what is adsorbed. Each fragment is alone in its cell on a clean face, where a film that grows is crowded and rough. Energies are electronic, with no zero-point energy unless they say so. The slab is Al32Co32, with its lowest 32 atoms held, in a cell of 0.91 nm² by 22.5 Å, with a dipole correction. Its k-mesh is 2×2 shifted for structures and 3×3 shifted for energies, which are extrapolated from a Gaussian smearing of 0.2 eV. Each energy had a search for lower electronic states. rev-vdW-DF2's also tested for a magnet, and the other methods have spin only where it found one. Free molecules and solids were relaxed in rev-vdW-DF2 too, in cells and meshes of their own, and each method has one cutoff for them and the slab. Atoms count as bonded within 1.22 times the sum of their covalent radii plus 0.1 Å, and hollows of different stacking aren't told apart. Wavenumbers are with the slab held still, so by the reduced mass the stretch of a bond to one of its atoms is too low, by up to about half where that atom is much the lighter.", "search": "The learned potential PET-MAD relaxed 112 starts, which were made by docking it at random sites. It then tried 96 changes to the lowest. Another learned potential relaxed 144 more starts. DFT relaxed 5 of the proposed structures.", "known_errors": ["Against 9 binding energies of H, O and small molecules on Ru, Rh and Ir, derived from measurements, the mean absolute error was 0.33 eV (29% of the mean size) in rev-vdW-DF2, 0.49 (43%) in r²SCAN+rVV10, 0.33 (29%) in optB88-vdW and 0.29 (25%) in RPBE. In rev-vdW-DF2, all of them were too strong. RPBE's error is mostly that of NH₃ and two alkanes, which it binds too weakly or not at all. In rev-vdW-DF2, 7 differences between them of over 0.2 eV (0.61 on average) were 25% off, and 100% had the right sign. So rev-vdW-DF2 missed our pass mark (0.2 eV and 25%, with differences under 50% off and 85% right in sign). Trends between faces are barely tested. No measured case had a halogen, a precursor or a large ligand, or was on Mo or a compound.", "A random 75 early fragments were searched again, about three times as hard and from another seed. In rev-vdW-DF2 that found a state over 0.1 eV lower (3% of a mean formation energy) in 6 of them, by at most 0.8 eV. The larger ones among them had had about 50 to 65 starts on PET-MAD, where later ones have 112."], "formation_energy_eV": {"reaction": "6 CH4(g) + 2 NH3(g) → CH3N(CH3)CH2CHN(CH3)CH3* + 7.5 H2(g)", "rev-vdW-DF2": 4.55, "r²SCAN+rVV10": 5.14, "optB88-vdW": 4.51, "RPBE": 7.78, "range": "3.27 eV, 60% of their mean size (0.63 eV without RPBE)", "signs": "agree"}, "in_rev-vdW-DF2": {"bonded": "N to 1 Al (×2); C to 1 Al and 2 Co; H to 1 Co", "bonds_to_the_slab_Å": {"N5–Al(s)": [2.09], "C10–Co(s)": [2.06, 2.23], "C10–Al(s)": [2.46], "H11–Co(s)": [1.7], "N15–Al(s)": [2.25]}, "own_bonds_Å": {"C1–N5": 1.48, "N5–C6": 1.48, "N5–C10": 1.53, "C10–H11": 1.19, "C10–C12": 1.55, "C12–N15": 1.48, "N15–C16": 1.48, "N15–C20": 1.48}, "bader_charge_e": -0.69, "bader_charges_e": {"C1": 0.29, "N5": -1.09, "C6": 0.29, "C10": -0.08, "C12": 0.31, "N15": -1.08, "C16": 0.29, "C20": 0.28}, "work_function_eV": {"clean": 5.0, "with_it": 3.2}, "d_band_centre_of_the_bonded_atoms_when_clean_eV": -0.72, "largest_move_of_a_slab_atom_Å": 0.26, "wavenumbers_cm-1": "82 101 101 121 167 193 202 219 223 244 255 269 288 300 355 426 433 463 492 523 554 755 835 902 939 979 995 1006 1012 1053 1069 1076 1121 1152 1159 1166 1200 1230 1259 1318 1371 1381 1398 1407 1413 1419 1422 1426 1433 1438 1442 1446 1450 1500 2068 2840 2887 2893 2899 2904 2971 2976 2978 2983 2992 3003 3006 3012 3017", "poses_and_their_eV_above_it_on_the_structures_mesh": [["N to 1 Al (×2); C to 1 Co", -0.01], ["N to 1 Al (×2); C to 1 Al and 2 Co; H to 1 Co", 0.0], ["N to 1 Al; C to 1 Co; N to 1 Co", 0.07], ["N to 1 Al; C to 1 Al and 1 Co; H to 1 Al; N to 1 Co", 0.27], ["N to 1 Co (×2); C to 1 Al and 1 Co", 0.49]], "structure_Å": "C1 0.00 0.00 2.88; H2 0.17 0.96 2.37; H3 -0.33 0.20 3.92; H4 0.94 -0.56 2.90; N5 -1.01 -0.79 2.14; C6 -1.40 -1.93 2.98; H7 -0.52 -2.57 3.14; H8 -2.17 -2.53 2.48; H9 -1.78 -1.60 3.97; C10 -2.18 0.05 1.61; H11 -3.01 -0.79 1.57; C12 -2.73 0.96 2.73; H13 -2.70 0.47 3.72; H14 -2.12 1.87 2.79; N15 -4.13 1.36 2.44; C16 -4.43 2.68 3.01; H17 -4.30 2.66 4.11; H18 -3.77 3.44 2.57; H19 -5.47 2.94 2.77; C20 -5.08 0.38 3.01; H21 -4.82 -0.64 2.68; H22 -5.05 0.42 4.11; H23 -6.09 0.61 2.64; Al(s) -0.62 -1.13 0.12; Co(s) -1.71 1.13 -0.07; Co(s) -3.19 -0.93 -0.11; Al(s) -4.19 1.38 0.19"}, "run_times": ["a search for a fragment's poses with the learned potential PET-MAD (87 atoms): 880 s on 16 vCPUs (Intel Xeon).", "relaxations with a learned potential, and not DFT (87 atoms): 24 s on one shared H100.", "rev-vdW-DF2 relaxation of a slab, 6 runs (64 to 87 atoms): 17 to 190 s each on 16 vCPUs (AMD EPYC, Intel Xeon).", "rev-vdW-DF2 single point on a slab, with a search for lower electronic states, 4 runs (64 to 87 atoms): 11 to 736 s each on 16 vCPUs (AMD EPYC).", "r²SCAN+rVV10 single point on a slab, with a search for lower electronic states, 2 runs (64 to 87 atoms): 62 to 276 s each on 16 vCPUs (AMD EPYC, Intel Xeon).", "optB88-vdW single point on a slab, with a search for lower electronic states, 2 runs (64 to 87 atoms): 23 s each on 16 vCPUs (AMD EPYC).", "RPBE single point on a slab, with a search for lower electronic states, 2 runs (64 to 87 atoms): 15 to 21 s each on 16 vCPUs (AMD EPYC).", "rev-vdW-DF2 force constants of an adsorbate by finite differences in the DFT code, 4 runs (87 atoms): 270 to 518 s each on 16 vCPUs (AMD EPYC, Intel Xeon)."]}